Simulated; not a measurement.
{"formula": "Ba2NiP3", "space_group": "P2_1/c", "property": "relaxed structure and formation energy", "method": {"name": "r²SCAN", "program": "dft", "known_error": "On compounds other than oxides and halides in our tests, it missed measured formation enthalpies by 0.06 eV per atom and volumes by 1.6% on average. Its competing phases and elements may have used any of our builds. Put on one zero, their energies agreed within 0.13 meV per atom in nine of ten, but about one magnetic run in fifty ended in another state."}, "notes": ["A learned potential took the relaxation's first steps, and DFT finished it. No distortion of lower symmetry was looked for, except any that an order of spins or orbitals brings, so the crystal may be unstable against one.", "The hull is built from a list of measured and predicted phases of these elements, in the same method. Most of those were relaxed by a learned potential and then loosely by DFT, which in a few left the potential's cell as it was.", "In our tests the cohesive energies of 22 transition metals missed by 0.4 eV per atom on average, and a compound carries its elements' errors in proportion.", "The states at the Fermi level are averaged over about 0.1 eV.", "A label such as Ba1 counts that element's sites, in the structure's order.", "The formation energy is relative to bcc Ba, ferromagnetic fcc Ni and black P (measured enthalpies usually start from red P or else from white P, which lies higher).", "Our list of phases has no other structure of this formula, so none was compared."], "values": {"formation_energy_eV_per_atom": -1.009, "energy_above_hull_meV_per_atom": 44, "cohesive_energy_eV_per_atom": 4.16, "band_gap_eV": 0.0, "states_at_fermi_level_per_eV_per_atom": 0.48, "unenhanced_sommerfeld_coefficient_mJ_per_K2_per_mol_of_atoms": 1.12, "density_g_per_cm3": 4.89, "volume_Å3_per_atom": 24.12, "magnetic_order": "none", "dimensions_of_bonding": 3, "is_polar": false, "nearest_neighbours_Å": {"P–P": 2.17, "Ni–P": 2.18, "Ba–P": 3.23}, "neighbours": {"Ba1": "9 P at 3.23 to 3.65 Å and 3 Ni (1 at 3.34, 1 at 3.50 and 1 at 3.53 Å)", "Ba2": "9 P at 3.25 to 3.68 Å and 3 Ni (1 at 3.32, 1 at 3.50 and 1 at 3.52 Å)", "Ni": "3 P (1 at 2.18, 1 at 2.20 and 1 at 2.21 Å) [NiP₃ trigonal plane]", "P1": "2 P at 2.17 and 2.29 Å (120° apart) and 6 Ba at 3.25 to 3.58 Å", "P2": "1 P at 2.17 Å, 1 Ni at 2.18 Å (P–P–Ni 130°) and 6 Ba at 3.23 to 3.68 Å", "P3": "2 Ni at 2.20 and 2.21 Å, 1 P at 2.29 Å and 6 Ba at 3.32 to 3.65 Å"}, "shortest_distances_of_other_pairs_Å": {"Ba–Ba": 3.95, "Ni–Ni": 3.96}, "lowest_mixture_of_other_formulas": [{"formula": "Ba3P4", "space_group": "Fdd2", "share_of_atoms": 0.583, "formation_energy_eV_per_atom": -1.173, "structure_is_from": "the Materials Project"}, {"formula": "BaNi2P2", "space_group": "I4/mmm", "share_of_atoms": 0.417, "formation_energy_eV_per_atom": -0.885, "structure_is_from": "the Materials Project"}], "energy_above_that_mixture_meV_per_atom": 44}, "structure": {"cell": {"a": 6.476, "b": 6.933, "c": 12.894, "beta": 90.16}, "sites": [["Ba", "4e", 0.1184, 0.2462, 0.1623], ["Ba", "4e", 0.3284, 0.7475, 0.0588], ["Ni", "4e", 0.3947, 0.6005, 0.3019], ["P", "4e", 0.1946, 0.0962, 0.4013], ["P", "4e", 0.2049, 0.0908, 0.8966], ["P", "4e", 0.4092, 0.5825, 0.7979]], "relaxed_in": "r²SCAN", "before_relaxation": {"source": "a guess, made by putting other elements into another crystal's structure, and relaxing or resizing it with learned potentials", "space_group": "P2_1/c", "cell": {"a": 6.491, "b": 6.886, "c": 12.923, "beta": 90.16}, "sites": [["Ba", "4e", 0.1188, 0.2461, 0.1634], ["Ba", "4e", 0.3265, 0.7476, 0.0596], ["Ni", "4e", 0.3928, 0.5966, 0.3043], ["P", "4e", 0.1947, 0.0926, 0.4013], ["P", "4e", 0.2053, 0.0932, 0.8995], ["P", "4e", 0.4063, 0.5822, 0.7967]]}}, "notes_on_the_results": {"notes": ["Through its 9 P, Ba1 shares faces with 8 Ba, edges with 6 Ba and 3 Ni, and corners with 6 Ba and 3 Ni. Through its 9 P, Ba2 shares faces with 7 Ba, edges with 7 Ba and 3 Ni, and corners with 6 Ba and 3 Ni. Through its 3 P, Ni shares edges with 6 Ba, and corners with 6 Ba and 2 Ni (Ni–P–Ni 128°).", "The relaxed crystal is itself among the listed phases, one built by analogy with a form of Ba₂PdP₃.", "No lower state came from starting with parallel or opposed spins."]}, "run_times": {"relaxation_and_ground_state": ["The learned potential PET-OMat, first guess at the structure, which DFT may not use (24 atoms): 7 s on 4 vCPUs (AMD EPYC).", "r²SCAN single point, 12 runs: from 11 s (24 atoms, 18 k-points, spin-polarised) to 46 s (24 atoms, 75 k-points, spin-polarised, light settings) on 16 vCPUs, summing to 4.8 min.", "r²SCAN relaxation (24 atoms, 64 k-points, 6 steps): 45 s on 16 vCPUs (Intel Xeon).", "r²SCAN single point with band energies (24 atoms, 72 k-points, bands at 136 k-points): 66 s on 16 vCPUs (AMD EPYC).", "Together these used 1.8 vCPU-hours."]}}